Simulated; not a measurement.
{"formula": "Ni3(PO4)2·8H2O", "space_group": "C2/m", "property": "effective masses", "method": {"name": "r²SCAN+U+rVV10 without spin–orbit coupling or phonons, as the bare bands' conductivity masses, averaged over each edge's carriers at 300 K", "program": "The DFT code and BoltzTraP2 26.3.1"}, "notes": ["A carrier's mass is the harmonic mean over directions.", "The distance to the next band is the least at one k-point, among the states within 0.1 eV of the edge.", "The moments are held in their order, which a real crystal may have lost at 300 K. Another order, even of nearly the same energy, can halve or double a heavy mass.", "Values are capped at 50 mₑ. A heavier mass is only rough, and the interpolation's noise can make it far too light.", "These masses can depend strongly on the U, and with the same U two codes differed by a quarter in one of our tests. Real carriers in such a crystal may hop as small polarons, which are left out.", "The remaining notes are on the crystal's structure and ground state.", "In our tests on oxides of divalent Mn or Ni, the gap in r²SCAN with a U was mostly too narrow, by up to 1.8 eV.", "r²SCAN+U+rVV10 can choose the wrong magnetic order, or give one to a crystal that really has none."], "caution": "Some of these results are doubtful; see the notes after them.", "structure": {"cell": {"a": 9.88, "b": 12.878, "c": 4.61, "beta": 104.67}, "sites": [["Ni", "2a", 0, 0, 0], ["Ni", "4g", 0, 0.3871, 0], ["H", "8j", 0.0365, 0.2162, 0.2765], ["H", "8j", 0.1248, 0.0824, 0.6389], ["H", "8j", 0.1287, 0.3018, 0.4839], ["H", "8j", 0.1887, 0.1298, 0.9592], ["P", "4i", 0.3141, 0, 0.3841], ["O", "4i", 0.1557, 0, 0.3818], ["O", "4i", 0.3967, 0, 0.7154], ["O", "8j", 0.0985, 0.1166, 0.8102], ["O", "8j", 0.1031, 0.2727, 0.2798], ["O", "8j", 0.1572, 0.3995, 0.7724]], "relaxed_in": "r²SCAN+U+rVV10 (U = 2.4 eV on Ni)", "starting_structure": "a measured one from the Crystallography Open Database"}, "values": {"electron_mass_mₑ": "over 50", "electron_masses_by_direction_mₑ": {"along b": "over 50", "at 3° from c": "over 50", "at 3° from the normal to the bc plane": "over 50"}, "electron_mass_within_layers_mₑ": "over 50", "electron_density_of_states_mass_mₑ": 24, "effective_density_of_conduction_states_at_300_K_per_cm3": 3e+21, "distance_to_the_next_conduction_band_of_its_spin_eV": 0.12, "hole_mass_mₑ": 12, "hole_masses_by_direction_mₑ": {"at 4° from c": 5.2, "at 4° from the normal to the bc plane": 25, "along b": "over 50"}, "hole_mass_within_layers_mₑ": 8.6, "hole_density_of_states_mass_mₑ": 11, "effective_density_of_valence_states_at_300_K_per_cm3": 8.6e+20, "distance_to_the_next_valence_band_of_its_spin_eV": 0.02}, "ground_state": {"method": "r²SCAN+U+rVV10", "program": "dft", "energy_above_hull_meV_per_atom": 0, "magnetic_order": "antiferromagnetic"}, "notes_on_the_results": {"notes": ["Electrons: 1300 mₑ along b, 1500 at 3° from c and 4400 at 3° from the normal to the bc plane, with a harmonic mean of 1800. Within the layers the mass runs from 1500 mₑ at 3° from c to 4400 at 3° from the normal to the bc plane, with a harmonic mean of 2200. Their density-of-states mass, with all bands and valleys, is 24.3 mₑ. At the edge's own wavevector, the next band of its spin lies 0.15 eV higher. Among the states within 0.1 eV of the edge, that vertical distance falls to about 0.12 eV.", "Holes: 5.22 mₑ at 4° from c, 25.1 at 4° from the normal to the bc plane and 54 along b, with a harmonic mean of 12.0. Within the layers the mass runs from 5.22 mₑ at 4° from c to 25.1 at 4° from the normal to the bc plane, with a harmonic mean of 8.64. Their density-of-states mass, with all bands and valleys, is 10.5 mₑ. At the edge's own wavevector, the next band of its spin lies 0.18 eV lower. Among the states within 0.1 eV of the edge, that vertical distance falls to about 0.02 eV.", "The magnetic cell is twice as large as the crystal's primitive cell. That folds the bands, so the next band can be the same one, brought from another wavevector."], "on_the_method": {"known_error": "We have no test on magnets or on bands as narrow as its electrons' and holes', whose masses depend strongly on the functional and the U, and whose real carriers often hop as small polarons."}}, "run_times": {"this_property": ["r²SCAN+U+rVV10 single point with band energies, 7 runs (74 atoms, 80 k-points, spin-polarised): from 34 s (bands at 2 k-points) to 3.7 min (bands at 160 k-points) on 16 vCPUs (AMD EPYC), summing to 17 min.", "BoltzTraP2, band interpolation and Boltzmann transport (74 atoms, 22 bands, 203 irreducible k-points): 7 s on 4 vCPUs (AMD EPYC).", "Together these used 4.6 vCPU-hours."]}}